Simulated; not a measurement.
{"material": "amorphous SiO₂/largely crystalline HfO₂ with an oxide layer of 75% Tb and 25% Ca", "family": "dipole layers between amorphous silica and largely crystalline hafnia", "design": {"dopant": "Tb", "codopant": "Ca", "share": 25}, "added_cations_1e14_per_cm2": {"Ca": 1.81, "Tb": 5.44}, "method": "Learned potentials made this structure. NEP89 quenched the two films, and PET-MAD relaxed them, and then, with every mass set to 25 u, melted the middle of the stack at 5000 K, held it at 3200 K for 4.5 ps, cooled it to 1400 K in 9 ps and then to 100 K, and relaxed it. r²SCAN in our DFT code at 500 eV (PAW, Γ point, dipole correction) then relaxed it for up to 12 steps, towards 0.12 eV/Å. Atoms tagged 0 stayed where the potentials put them, and those tagged 2 moved as one body. The undoped stacks' and crystalline oxides' values were calculated beforehand in our DFT code, with the same PAW files. A threshold shift is the vacuum step of a blank, which is the same stack with a layer of HfO₂, less this stack's. The learned potential is poor for open 4f shells, so it melted Y in place of Tb, and only the DFT relaxation tells the two apart. There Tb is trivalent, with its 4f electrons held in the core, so their levels are left out of the gap.", "check_against_measurements": "This method missed its check: for six elements, differences between mean shifts were 0.32 V off, where 0.25 was allowed and predicting no change gives 0.44. That supports a large change's direction, and not its size. The other quantities are unchecked. No measured shift was compared for Ca. No measured shift was compared for Tb.", "limits": "There is no silicon channel, gate metal or fixed charge, and the layer was put at the interface by hand. The potentials have no explicit long-range electrostatics. PET-MAD's energies favour large dipoles more than r²SCAN's do, so it probably exaggerates differences between layers. The slab's free faces can set its gap. The melt's height is fixed by an assumed volume for each oxide, which the added thickness mostly repeats.", "note": "This is one small glass. Its step scatters from glass to glass by 0.6 to 1.2 V, depending on the layer, so only the mean of many is a prediction. A state's shares are as our DFT code divides it among the atoms, and another division would give other shares.", "caution": "Some of these results are doubtful; see the notes after them.", "zero_of_the_shifts": "The blank only adds HfO₂ to HfO₂, which should shift nothing, yet its vacuum step lies 0.26 ± 0.05 V from that of the stack with no layer, for an unknown cause. So the zero of these shifts is unsure by about that much, and those from the blank were mostly more negative than the measured ones.", "threshold_shift_of_all_cells_V": {"mean": -0.544, "standard_error": 0.074, "cells": 127, "mean_from_the_stack_with_no_layer": -0.282}, "r2SCAN": {"vacuum_step_hafnia_less_silica_eV": -0.565, "slab_gap_eV": 3.795, "highest_filled_state_shares": {"Si": 0.0, "O": 0.96, "Hf": 0.04, "Tb": 0.0, "Ca": 0.0}, "lowest_empty_state_shares": {"Si": 0.03, "O": 0.62, "Hf": 0.22, "Tb": 0.12, "Ca": 0.02}, "threshold_shift_V": -1.23, "largest_force_left_eV_per_angstrom": 0.087, "dopants": {"Ca": {"effective_coordination_number": 5.24, "oxygen_bond_angstrom": 2.42, "share_of_its_oxygens_on_Si": 0.55, "share_of_its_oxygens_on_Hf": 0.55}, "Tb": {"effective_coordination_number": 5.44, "oxygen_bond_angstrom": 2.281, "share_of_its_oxygens_on_Si": 0.48, "share_of_its_oxygens_on_Hf": 0.62}}, "Si_O_Si_bridges": 43, "oxygens_on_one_Si": 12, "O_O_bonds": 0}, "structure_from_the_learned_potentials": {"cell_angstrom": [10.5, 10.5, 29.0], "elements": "Si O O Si O O Si O O O O O O O O O O O Si Si O Si O O O O Si Si O O Si O O Si Si O Si O Si Si O O O O Si Si O O O O O O O Si Si O O O Si Si Si O O Si O O O Si O O O Si O O O O Hf O O O O Hf O O O O Hf O O O O O O Hf O Hf O O Hf O O O O Hf Hf Hf Hf Hf O Hf Hf Hf Hf O Hf Hf Hf O Hf O O O O Hf O Hf O O O O O O O O O O Hf O O Hf O Hf O O Tb O Ca O Tb O O Tb O O Tb Tb O Ca O O Tb O O", "tags": "0010011010001101100100001001101110110010011110000110110111001001011101011112112111121122221212222122122211212111212211221112211122121222112221121111111111111111111", "positions_angstrom": [[9.808, 4.388, 6.126], [6.827, 3.411, 7.92], [8.502, 6.585, 12.072], [0.954, 9.727, 6.573], [6.502, 7.398, 5.578], [4.972, 6.975, 9.979], [3.0, 4.537, 9.327], [2.878, 5.903, 8.482], [8.443, 7.553, 9.925], [0.759, 0.532, 5.588], [5.803, 4.938, 6.129], [9.678, 7.114, 7.581], [3.224, 5.563, 13.357], [4.627, 9.853, 10.687], [9.866, 4.404, 7.741], [2.983, 8.364, 9.221], [1.868, 0.402, 13.937], [4.779, 7.23, 7.415], [6.358, 0.833, 6.561], [9.224, 10.078, 11.089], [8.28, 4.0, 5.732], [10.03, 7.358, 6.018], [0.396, 3.266, 5.633], [7.738, 0.859, 7.46], [6.398, 4.076, 10.612], [0.888, 8.255, 5.892], [6.811, 3.658, 6.323], [9.836, 6.976, 11.14], [2.094, 9.787, 11.337], [4.859, 0.7, 7.278], [10.439, 4.328, 9.279], [3.236, 7.623, 11.823], [7.97, 2.467, 12.006], [3.263, 0.778, 7.712], [5.808, 3.271, 9.276], [3.365, 4.927, 10.88], [3.914, 7.117, 8.758], [10.159, 9.804, 7.595], [6.756, 3.598, 12.184], [6.037, 6.415, 6.773], [4.265, 3.652, 8.739], [2.648, 2.9, 14.139], [5.528, 1.779, 10.035], [1.528, 3.885, 9.274], [3.87, 6.051, 11.928], [0.844, 1.93, 6.438], [7.196, 6.24, 7.931], [6.655, 10.052, 5.58], [10.175, 5.834, 5.452], [3.623, 1.44, 11.982], [10.258, 5.764, 10.07], [2.39, 1.992, 7.001], [0.513, 6.684, 12.347], [4.18, 0.958, 10.528], [7.415, 8.677, 5.975], [7.794, 9.738, 11.712], [9.688, 3.15, 10.14], [3.135, 1.018, 9.308], [9.21, 0.554, 8.107], [8.287, 7.394, 8.35], [3.083, 1.438, 13.564], [6.299, 2.237, 5.717], [8.869, 8.301, 5.33], [3.231, 8.897, 10.723], [10.222, 1.77, 7.638], [9.516, 5.342, 14.51], [10.143, 8.692, 11.262], [8.356, 5.943, 13.577], [7.6, 8.695, 7.617], [8.964, 0.201, 9.628], [2.43, 9.941, 7.241], [9.597, 2.466, 11.636], [6.105, 5.14, 19.987], [9.962, 0.857, 11.807], [1.171, 7.172, 18.333], [6.176, 8.996, 23.658], [5.604, 0.197, 15.821], [7.914, 3.114, 18.704], [2.678, 8.999, 23.66], [9.789, 9.244, 19.822], [10.045, 9.287, 14.56], [7.986, 9.235, 19.037], [7.494, 5.525, 17.264], [4.423, 6.594, 21.656], [5.32, 6.002, 15.274], [1.455, 9.166, 16.791], [4.421, 2.596, 23.232], [9.674, 6.558, 23.617], [0.925, 9.318, 21.847], [2.675, 3.744, 23.67], [2.664, 5.005, 19.987], [6.172, 1.303, 23.603], [4.639, 4.95, 17.516], [2.675, 10.433, 22.127], [0.917, 1.348, 21.647], [6.177, 10.434, 22.13], [4.421, 1.343, 21.647], [10.474, 3.305, 12.658], [9.676, 10.438, 22.133], [9.676, 9.001, 23.665], [3.973, 7.574, 17.684], [4.426, 9.316, 21.841], [7.925, 1.347, 21.651], [4.426, 7.85, 23.237], [1.016, 9.358, 18.814], [6.364, 1.472, 18.555], [0.922, 2.596, 23.237], [8.208, 8.854, 15.219], [6.17, 3.744, 23.66], [5.808, 6.726, 17.11], [4.86, 7.618, 14.12], [9.761, 2.154, 18.142], [7.928, 7.85, 23.238], [5.389, 6.372, 12.453], [6.173, 5.184, 22.136], [2.673, 5.185, 22.143], [0.867, 5.501, 19.345], [2.11, 5.514, 15.789], [0.925, 7.852, 23.242], [9.673, 1.305, 23.608], [8.513, 8.761, 17.139], [9.526, 5.572, 20.017], [5.864, 8.513, 15.824], [9.675, 5.188, 22.143], [7.928, 6.596, 21.655], [7.858, 5.017, 19.12], [6.309, 1.973, 16.57], [0.286, 3.881, 18.396], [7.926, 4.07, 21.85], [7.929, 9.319, 21.845], [7.336, 0.092, 14.824], [2.675, 6.557, 23.613], [5.649, 9.001, 13.053], [2.671, 1.302, 23.598], [0.924, 4.071, 21.855], [6.178, 6.554, 23.608], [2.372, 7.366, 16.538], [6.526, 7.753, 18.79], [4.42, 4.067, 21.845], [7.923, 2.598, 23.237], [9.672, 3.747, 23.669], [4.42, 4.32, 19.365], [2.624, 9.742, 19.832], [0.921, 6.599, 21.659], [4.618, 8.97, 19.402], [4.809, 2.484, 19.181], [7.981, 3.62, 15.613], [8.275, 0.641, 18.436], [0.547, 0.374, 15.685], [7.407, 4.652, 13.285], [0.609, 0.705, 18.061], [1.018, 4.865, 13.627], [7.618, 7.156, 14.349], [4.357, 0.868, 14.466], [3.914, 4.372, 15.205], [1.305, 8.776, 13.018], [5.641, 2.904, 13.07], [6.375, 0.666, 12.729], [9.664, 2.164, 16.214], [2.973, 8.099, 14.711], [6.54, 7.918, 11.27], [6.338, 10.283, 19.954], [5.171, 10.447, 17.748]]}, "structure_after_r2SCAN": {"cell_angstrom": [10.5, 10.5, 29.0], "elements": "Si O O Si O O Si O O O O O O O O O O O Si Si O Si O O O O Si Si O O Si O O Si Si O Si O Si Si O O O O Si Si O O O O O O O Si Si O O O Si Si Si O O Si O O O Si O O O Si O O O O Hf O O O O Hf O O O O Hf O O O O O O Hf O Hf O O Hf O O O O Hf Hf Hf Hf Hf O Hf Hf Hf Hf O Hf Hf Hf O Hf O O O O Hf O Hf O O O O O O O O O O Hf O O Hf O Hf O O Tb O Ca O Tb O O Tb O O Tb Tb O Ca O O Tb O O", "tags": "0010011010001101100100001001101110110010011110000110110111001001011101011112112111121122221212222122122211212111212211221112211122121222112221121111111111111111111", "positions_angstrom": [[9.808, 4.388, 6.126], [6.827, 3.411, 7.92], [8.663, 6.727, 12.041], [0.954, 9.727, 6.573], [6.502, 7.398, 5.578], [4.884, 6.727, 10.03], [2.983, 4.521, 9.312], [2.878, 5.903, 8.482], [8.494, 7.597, 9.896], [0.759, 0.532, 5.588], [5.803, 4.938, 6.129], [9.678, 7.114, 7.581], [3.471, 5.716, 13.193], [4.722, 9.961, 10.694], [9.866, 4.404, 7.741], [3.143, 8.438, 9.246], [1.769, 0.529, 13.766], [4.779, 7.23, 7.415], [6.358, 0.833, 6.561], [9.283, 10.134, 11.07], [8.28, 4.0, 5.732], [10.03, 7.358, 6.018], [0.396, 3.266, 5.633], [7.738, 0.859, 7.46], [6.407, 4.091, 10.624], [0.888, 8.255, 5.892], [6.811, 3.658, 6.323], [9.953, 7.052, 11.037], [2.186, 9.855, 11.338], [4.859, 0.7, 7.278], [10.445, 4.334, 9.258], [3.49, 7.721, 11.806], [7.997, 2.458, 11.953], [3.263, 0.778, 7.712], [5.824, 3.304, 9.27], [3.296, 4.89, 10.873], [3.914, 7.117, 8.758], [10.159, 9.804, 7.595], [6.881, 3.672, 12.187], [6.037, 6.415, 6.773], [4.265, 3.652, 8.739], [2.65, 2.982, 13.943], [5.584, 1.804, 9.971], [1.521, 3.86, 9.221], [4.11, 6.101, 11.642], [0.844, 1.93, 6.438], [7.196, 6.24, 7.931], [6.655, 10.052, 5.58], [10.175, 5.834, 5.452], [3.627, 1.63, 11.838], [10.269, 5.785, 9.989], [2.39, 1.992, 7.001], [0.722, 6.787, 12.101], [4.221, 1.035, 10.465], [7.415, 8.677, 5.975], [7.896, 9.778, 11.779], [9.67, 3.168, 10.093], [3.14, 1.026, 9.288], [9.21, 0.554, 8.107], [8.287, 7.394, 8.35], [3.011, 1.509, 13.385], [6.299, 2.237, 5.717], [8.869, 8.301, 5.33], [3.346, 8.99, 10.756], [10.222, 1.77, 7.638], [9.866, 5.668, 14.342], [10.223, 8.776, 11.127], [8.561, 6.042, 13.533], [7.6, 8.695, 7.617], [8.914, 0.225, 9.619], [2.43, 9.941, 7.241], [9.631, 2.507, 11.596], [5.86, 5.179, 19.693], [10.046, 0.914, 11.737], [0.901, 7.219, 18.053], [5.914, 9.048, 23.347], [5.386, 0.116, 15.611], [7.562, 3.03, 18.506], [2.416, 9.051, 23.349], [9.538, 9.482, 19.601], [9.907, 9.369, 14.36], [7.746, 9.3, 18.813], [7.324, 5.491, 17.102], [4.16, 6.645, 21.345], [5.38, 5.982, 15.085], [1.298, 9.247, 16.531], [4.158, 2.648, 22.921], [9.412, 6.609, 23.306], [0.662, 9.37, 21.536], [2.412, 3.796, 23.359], [2.379, 5.037, 19.659], [5.91, 1.355, 23.292], [4.495, 4.946, 17.284], [2.412, 10.485, 21.816], [0.654, 1.4, 21.336], [5.914, 10.486, 21.819], [4.158, 1.395, 21.335], [10.502, 3.375, 12.581], [9.413, 10.489, 21.822], [9.414, 9.053, 23.354], [3.777, 7.526, 17.465], [4.163, 9.368, 21.53], [7.662, 1.399, 21.34], [4.164, 7.902, 22.926], [0.738, 9.417, 18.518], [6.0, 1.488, 18.309], [0.66, 2.647, 22.926], [8.099, 8.896, 15.088], [5.907, 3.796, 23.349], [5.68, 6.728, 16.946], [4.757, 7.511, 13.929], [9.393, 2.144, 17.839], [7.665, 7.902, 22.926], [5.61, 6.32, 12.32], [5.91, 5.236, 21.825], [2.411, 5.237, 21.831], [0.58, 5.51, 19.002], [2.134, 5.538, 15.563], [0.663, 7.904, 22.931], [9.41, 1.357, 23.296], [8.463, 8.728, 16.987], [9.29, 5.645, 19.75], [5.748, 8.484, 15.679], [9.412, 5.239, 21.832], [7.666, 6.648, 21.344], [7.646, 4.932, 18.921], [5.886, 2.011, 16.32], [-0.134, 3.91, 18.098], [7.663, 4.122, 21.539], [7.666, 9.37, 21.534], [7.199, 0.156, 14.773], [2.412, 6.608, 23.302], [5.725, 8.956, 13.025], [2.408, 1.354, 23.287], [0.661, 4.123, 21.544], [5.915, 6.606, 23.296], [2.184, 7.391, 16.338], [6.32, 7.821, 18.57], [4.158, 4.119, 21.534], [7.66, 2.65, 22.926], [9.41, 3.798, 23.358], [4.158, 4.349, 19.121], [2.34, 9.8, 19.523], [0.658, 6.65, 21.348], [4.345, 8.966, 19.156], [4.428, 2.508, 18.877], [7.468, 3.386, 15.294], [7.894, 0.62, 18.003], [0.361, 0.504, 15.456], [7.708, 4.687, 13.188], [0.311, 0.769, 17.779], [1.221, 4.962, 13.401], [7.664, 7.14, 14.29], [4.281, 0.819, 14.164], [3.977, 4.348, 15.087], [1.285, 8.838, 12.99], [5.843, 3.047, 13.238], [6.366, 0.677, 12.654], [9.32, 2.174, 15.928], [2.899, 8.138, 14.562], [6.689, 7.945, 11.314], [6.055, 10.342, 19.676], [4.829, 10.441, 17.499]]}, "notes_on_the_results": {"known_limit": "Where our DFT code holds a lanthanide's 4f shell in the core, it uses pslibrary's PAW files with an added f projector. That projector was set by agreement with VASP, so a repeat in VASP isn't wholly independent. "}, "run_times": ["melt and quench of 2 cells with the learned potential PET-MAD, 64 runs (163 atoms): 2,043 to 5,479 s each on 4 vCPUs (AMD EPYC, Intel Xeon).", "r²SCAN relaxation in our DFT code, 127 runs (163 atoms): 131 to 1,026 s each on 16 vCPUs (AMD EPYC, Intel Xeon).", "HSE06 single point in our DFT code, 4 runs (163 atoms): 568 to 912 s each on 16 vCPUs (AMD EPYC, Intel Xeon)."]}